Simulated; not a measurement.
{"formula": "C16H12CuN8", "space_group": "C2/c", "property": "electric field gradients and quadrupole couplings", "method": {"name": "r²SCAN+rVV10", "program": "dft", "known_error": "In our tests on 74 crystals, none a known magnet or with a U, 83 quadrupole couplings lay typically 10% from the measured ones, but small ones can be far off, and in four salts with nearly degenerate d orbitals Fe's Mössbauer splittings were mostly 1.6 to 3 times too large."}, "notes": ["The gradients are for atoms at rest. Vzz is the tensor's principal value of largest size. A coupling is the size of eQVzz/h, for the isotope's tabulated quadrupole moment Q (Stone, IAEA, INDC(NDS)-0833, 2021). A site's number counts its element's sites in the structure's order.", "The gradients are those of the magnetic state, whose order, uneven filling of the orbitals or slight distortion can give a site a gradient or an asymmetry that the structure's symmetry forbids. Where it makes a site's atoms differ, the largest is given. An NQR line leaves out the hyperfine field of that order, which would split it.", "Our tests had no ²H, and no ¹⁴N in a molecule. Where water or a CH₃, NH₃ or NH₄ group turns, a measured coupling is an average, and can be far smaller.", "The remaining notes are on the crystal's structure and ground state.", "Without a U, the gap in r²SCAN+rVV10 of a compound with moments on an open d shell can be several times too narrow.", "r²SCAN+rVV10 can choose the wrong magnetic order, or give one to a crystal that really has none."], "caution": "Some of these results are doubtful; see the notes after them.", "structure": {"cell": {"a": 18.073, "b": 8.96, "c": 12.754, "beta": 129.33}, "sites": [["Cu", "4c", 0.25, 0.25, 0], ["C", "8f", 0.047, 0.1305, 0.261], ["C", "8f", 0.0549, 0.1935, 0.9355], ["C", "8f", 0.1054, 0.2694, 0.329], ["C", "8f", 0.1074, 0.1876, 0.6813], ["C", "8f", 0.107, 0.3428, 0.4269], ["C", "8f", 0.1583, 0.3329, 0.2953], ["C", "8f", 0.1553, 0.4761, 0.4805], ["C", "8f", 0.2047, 0.4676, 0.3527], ["N", "8f", 0.0191, 0.1963, 0.5716], ["N", "8f", 0.1283, 0.1902, 0.9575], ["N", "8f", 0.1894, 0.1814, 0.7726], ["N", "8f", 0.2013, 0.4599, 0.9415], ["H", "8f", 0.0331, 0.1163, 0.1647], ["H", "8f", 0.0684, 0.2992, 0.4592], ["H", "8f", 0.0896, 0.0338, 0.3232], ["H", "8f", 0.1631, 0.2799, 0.2234], ["H", "8f", 0.1573, 0.4637, 0.0559], ["H", "8f", 0.2445, 0.4788, 0.826]], "relaxed_in": "r²SCAN+rVV10", "starting_structure": "a measured one from the Crystallography Open Database"}, "values": {"sites": {"Cu": {"Vzz_1e21_V_per_m2": -12.8, "asymmetry": 0.33, "Vzz_axis": "at 90° to its shortest bond (to N)", "isotope": "63Cu", "quadrupole_coupling_size_MHz": 68.2, "highest_NQR_line_MHz": 34.7}, "C1": {"Vzz_1e21_V_per_m2": 1.0, "asymmetry": 0.94}, "C2": {"Vzz_1e21_V_per_m2": -2.72, "asymmetry": 0.18}, "C3": {"Vzz_1e21_V_per_m2": 4.03, "asymmetry": 0.16}, "C4": {"Vzz_1e21_V_per_m2": -2.52, "asymmetry": 0.15}, "C5": {"Vzz_1e21_V_per_m2": 2.82, "asymmetry": 0.05}, "C6": {"Vzz_1e21_V_per_m2": 2.74, "asymmetry": 0.04}, "C7": {"Vzz_1e21_V_per_m2": 3.03, "asymmetry": 0.9}, "C8": {"Vzz_1e21_V_per_m2": 3.06, "asymmetry": 0.89}, "N1": {"Vzz_1e21_V_per_m2": 8.02, "asymmetry": 0.38, "isotope": "14N", "quadrupole_coupling_size_MHz": 3.96, "highest_NQR_line_MHz": 3.35}, "N2": {"Vzz_1e21_V_per_m2": 2.27, "asymmetry": 0.58, "isotope": "14N", "quadrupole_coupling_size_MHz": 1.12, "highest_NQR_line_MHz": 1.0}, "N3": {"Vzz_1e21_V_per_m2": -4.17, "asymmetry": 0.51, "isotope": "14N", "quadrupole_coupling_size_MHz": 2.06, "highest_NQR_line_MHz": 1.81}, "N4": {"Vzz_1e21_V_per_m2": -5.41, "asymmetry": 0.06, "isotope": "14N", "quadrupole_coupling_size_MHz": 2.67, "highest_NQR_line_MHz": 2.04}, "H1": {"Vzz_1e21_V_per_m2": 2.68, "asymmetry": 0.04, "isotope": "2H", "quadrupole_coupling_size_MHz": 0.185, "highest_NQR_line_MHz": 0.141}, "H2": {"Vzz_1e21_V_per_m2": 2.81, "asymmetry": 0.07, "isotope": "2H", "quadrupole_coupling_size_MHz": 0.194, "highest_NQR_line_MHz": 0.149}, "H3": {"Vzz_1e21_V_per_m2": 2.65, "asymmetry": 0.03, "isotope": "2H", "quadrupole_coupling_size_MHz": 0.183, "highest_NQR_line_MHz": 0.139}, "H4": {"Vzz_1e21_V_per_m2": 2.84, "asymmetry": 0.06, "isotope": "2H", "quadrupole_coupling_size_MHz": 0.196, "highest_NQR_line_MHz": 0.15}, "H5": {"Vzz_1e21_V_per_m2": 2.83, "asymmetry": 0.07, "isotope": "2H", "quadrupole_coupling_size_MHz": 0.196, "highest_NQR_line_MHz": 0.15}, "H6": {"Vzz_1e21_V_per_m2": 2.81, "asymmetry": 0.07, "isotope": "2H", "quadrupole_coupling_size_MHz": 0.194, "highest_NQR_line_MHz": 0.149}}}, "ground_state": {"method": "r²SCAN+rVV10", "program": "dft", "energy_above_hull_meV_per_atom": 270, "magnetic_order": "ferromagnetic", "kind_of_order_is_decided_in_this_method": false}, "notes_on_the_results": {"notes": ["By Löwdin's projections, Cu's d orbitals hold 9.27 electrons, and dxy + dx²−y² − (dxz + dyz)/2 − dz² is −0.59, with z along the axis of Vzz. These counts move charge from anions to cations, so they compare only between sites with like neighbours, and to about 0.03 electron. A positive imbalance makes Vzz more positive, but uneven p orbitals, which aren't counted, often outweigh it.", "Where the asymmetry is near 1, Vzz's sign and axis say little.", "The remaining notes are on the crystal's structure and ground state.", "The magnetic order is undecided, since the lowest states are too close to rank with confidence. The spins lie 7.0 Å or more apart and hardly couple, so they would be paramagnetic at all but the lowest temperatures."]}, "run_times": {"this_property": ["r²SCAN+rVV10 single point with electric field gradients (74 atoms, 48 k-points, spin-polarised): 85 s on 16 vCPUs (AMD EPYC).", "r²SCAN+rVV10 single point (74 atoms, 48 k-points, spin-polarised): 1.8 min on 16 vCPUs (AMD EPYC).", "Together these used 51 vCPU-minutes."]}}